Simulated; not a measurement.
{"formula": "Na2HfSnTe4", "space_group": "P2/m", "property": "plasma frequency and Fermi velocity", "method": {"name": "r²SCAN+rVV10", "program": "The DFT code and BoltzTraP2 26.3.1", "known_error": "In our tests on 28 metals, its plasma frequencies missed the measured ones by 13% in the median and were mostly too high, most of all in the magnets Fe and FeSn, at 1.7 and 2.6 times the measured."}, "notes": ["BoltzTraP2 interpolated the bands from 1743 irreducible k-points. The sums over the Fermi surface are at 300 K, without spin–orbit coupling. The plasma frequency is Drude's, unscreened. All electrons are taken to have one mean free path λ, which isn't calculated. Correlations that make electrons heavier are left out."], "caution": "Some of these results are doubtful; see the notes after them.", "values": {"plasma_frequency_eV": 0.34, "rms_fermi_velocity_1e5_m_per_s": 2.07, "resistivity_times_mean_free_path_1e-16_ohm_m2": 956, "lowest_plasma_frequency_eV": 0.15, "highest_plasma_frequency_eV": 0.42, "resistivity_times_mean_free_path_along_best_axis_1e-16_ohm_m2": 614, "resistivity_times_mean_free_path_along_worst_axis_1e-16_ohm_m2": null}, "structure": {"cell": {"a": 7.658, "b": 4.279, "c": 7.691, "beta": 107.84}, "sites": [["Na", "1a", 0, 0, 0], ["Na", "1e", 0.5, 0.5, 0], ["Hf", "1f", 0, 0.5, 0.5], ["Sn", "1g", 0.5, 0, 0.5], ["Te", "2m", 0.2252, 0, 0.7213], ["Te", "2n", 0.2351, 0.5, 0.2702]], "relaxed_in": "r²SCAN+rVV10", "starting_structure": "a calculated one from the Alexandria database"}, "ground_state": {"method": "r²SCAN+rVV10", "program": "dft", "energy_above_hull_meV_per_atom": 19, "magnetic_order": "none"}, "notes_on_the_results": {"notes": ["The plasma frequency is 0.42 eV along b, 0.39 at 6° from the normal to the bc plane and 0.15 at 6° from c, with a root mean square of 0.34. On their own k-mesh, these sums have 0.032 states per eV and atom at the Fermi level.", "The resistivity times λ is 614 × 10⁻¹⁶ Ω m² along b, 816 normal to the bc plane and 3500 along c, with a harmonic mean of 956. A product of over 999 isn't given as a value, since it is only rough, and the k-mesh's noise can make it far too low.", "A plasma frequency under 0.2 eV may be mostly the k-mesh's noise.", "In this method it has few carriers, whose number rests on a slight overlap of the bands, so these figures are only rough.", "The remaining notes are on the crystal's structure and ground state.", "The ground state's bands, in r²SCAN+rVV10, touch or overlap only slightly, and that functional can close a real gap."]}, "run_times": {"this_property": ["r²SCAN+rVV10 single point with band energies, 7 runs (8 atoms, 200 k-points): from 15 s (bands at 91 k-points) to 49 s (bands at 320 k-points) on 16 vCPUs, summing to 3.4 min.", "BoltzTraP2, band interpolation and Boltzmann transport, 4 runs (8 atoms, 2 bands): from 2 s (248 irreducible k-points) to 12 s (1,743 irreducible k-points) on 4 vCPUs (AMD EPYC), summing to 21 s.", "Together these used 56 vCPU-minutes."]}}